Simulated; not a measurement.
{"formula": "C14H30CoN2O16", "space_group": "P-1", "property": "band gap and magnetic moments under pressure", "method": {"name": "r²SCAN+U+rVV10 (U = 2.3 eV on Co), from cells of slightly less and more volume with the shape and atoms relaxed, at 0 K", "program": "dft", "known_error": "In our tests of r²SCAN on nine mostly stiff crystals without moments, the gap's dE/d ln V was on average 1.0 eV from the measured one and its dE/dP 7 meV per GPa, though a soft crystal's error per GPa can be many times that, and those tests say nothing of a magnet's slopes."}, "notes": ["Its molecules, chains or layers are only weakly bound to one another, so the modulus, and any slope per GPa, is rough.", "The remaining notes are on the crystal's structure and ground state.", "In our tests on oxides, the gap in r²SCAN with a U missed measured ones by 0.5 eV on average, and was about as often too wide as too narrow.", "r²SCAN+U+rVV10 can choose the wrong magnetic order, or give one to a crystal that really has none."], "caution": "Some of these results are doubtful; see the notes after them.", "values": {"gap_slope_with_pressure_meV_per_GPa": -163, "gap_slope_with_log_volume_eV": 4.65, "least_direct_gap_slope_with_log_volume_eV": 4.62, "log_moment_slope_with_log_volume": null, "hydrostatic_bulk_modulus_GPa": 28.5}, "structure": {"cell": {"a": 6.631, "b": 8.567, "c": 9.851, "alpha": 103.53, "beta": 100.2, "gamma": 105.62}, "sites": [["N", "2i", 0.1739, 0.0521, 0.6289], ["H", "2i", -0.0082, 0.1915, 0.7241], ["H", "2i", -0.0126, 0.4636, 0.8991], ["H", "2i", 0.0806, 0.251, 0.5796], ["H", "2i", 0.1266, 0.9638, 0.6829], ["H", "2i", 0.2054, 0.2801, 0.9508], ["H", "2i", 0.2899, 0.8525, 0.0027], ["H", "2i", 0.219, 0.5483, 0.8875], ["H", "2i", 0.2714, 0.0786, 0.4425], ["H", "2i", 0.3148, 0.9056, 0.4978], ["H", "2i", 0.3524, 0.9946, 0.1574], ["H", "2i", 0.3299, 0.7651, 0.1964], ["H", "2i", 0.3264, 0.1384, 0.6897], ["H", "2i", 0.382, 0.5701, 0.4906], ["H", "2i", 0.3661, 0.6122, 0.2497], ["H", "2i", 0.3779, 0.2117, 0.0218], ["Co", "1a", 0, 0, 0], ["C", "2i", 0.0125, 0.1429, 0.6172], ["C", "2i", 0.055, 0.4152, 0.3795], ["C", "2i", 0.1249, 0.3201, 0.2576], ["C", "2i", 0.1627, 0.6235, 0.6162], ["C", "2i", 0.2008, 0.9745, 0.4839], ["C", "2i", 0.2141, 0.5396, 0.4949], ["C", "2i", 0.3452, 0.7503, 0.7392], ["O", "2i", 0.0228, 0.161, 0.2067], ["O", "2i", 0.1293, 0.451, 0.9108], ["O", "2i", 0.2318, 0.8976, 0.0828], ["O", "2i", 0.2408, 0.1752, 0.9472], ["O", "2i", 0.2772, 0.4002, 0.2171], ["O", "2i", 0.3599, 0.7311, 0.864], ["O", "2i", 0.4127, 0.7373, 0.2735], ["O", "2i", 0.4742, 0.8654, 0.7093]], "relaxed_in": "r²SCAN+U+rVV10 (U = 2.3 eV on Co)", "starting_structure": "a measured one from the Crystallography Open Database"}, "ground_state": {"method": "r²SCAN+U+rVV10", "program": "dft", "energy_above_hull_meV_per_atom": 98, "band_gap_eV": 3.15, "magnetic_order": "ferromagnetic", "kind_of_order_is_decided_in_this_method": false}, "notes_on_the_results": {"notes": ["With 2% less and more volume (steps of 0.02 in ln V), and the shape and atoms relaxed, in the same magnetic order, the pressure changes by +0.61 and −0.52 GPa, which is a bulk modulus of 28.5 GPa. Each 1% of volume changes a by 0.51%, b by 0.31% and c by 0.34%, and the angles too.", "The r²SCAN+U+rVV10 gap changes by −93 meV when squeezed and by +93 meV when stretched, so dE/d ln V is 4.65 eV and dE/dP is −163.4 meV per GPa.", "The least direct gap changes by −92 meV when squeezed and by +93 meV when stretched, so its dE/d ln V is 4.62 eV and its dE/dP is −162.5 meV per GPa.", "The moments are too weak for a slope, at 0.049 μB per atom. From the squeezed cell to the stretched one, the integral of the spin density's size is 0.049, 0.049 and 0.049 μB per atom.", "Its elastic constants didn't settle whether the structure is mechanically stable, and these results are for it with its symmetry kept.", "The remaining notes are on the crystal's structure and ground state.", "Its volume ends 5% smaller and its cell's b ends 6% shorter than in the measured structure from which it began. The calculation leaves out thermal and zero-point expansion.", "The lowest calculated mixture of competing phases rests on the fitted energy of Co, with which that metal's compounds are usually off by 0.1 eV for each of its atoms, and seldom by over 0.3. Alloys and other metal-rich compounds of Co are left out in r²SCAN+U+rVV10, and one of them might lower the mixture.", "The magnetic order is undecided, since the lowest states are too close to rank with confidence."]}, "run_times": {"this_property": ["r²SCAN+U+rVV10 relaxation in a fixed cell, 11 runs (63 atoms, 84 k-points, spin-polarised): from 77 s (1 step) to 7.4 min (9 steps) on 16 vCPUs (AMD EPYC), summing to 44 min.", "r²SCAN+U+rVV10 single point with band energies, 3 runs (63 atoms, 84 k-points, spin-polarised): from 56 s (bands at 51 k-points) to 1.9 min (bands at 82 k-points) on 16 vCPUs (AMD EPYC), summing to 3.9 min.", "Together these used 13 vCPU-hours."]}}